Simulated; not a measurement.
{"formula": "BiCrS2", "space_group": "R-3m", "property": "magnetic ground state among collinear orders", "method": {"name": "r²SCAN", "program": "dft", "known_error": "On metals of V to Ni other than oxides and halides in our tests, it told rightly whether a magnet has a net moment or is an antiferromagnet in 82 of 96, made strong magnets' net moments 14% too large on average, and gave moments to 13 of 22 that have no magnetic order. Its competing phases and elements may have used any of our builds. Put on one zero, their energies agreed within 0.13 meV per atom in nine of ten, but about one magnetic run in fifty ended in another state."}, "notes": ["The moments are spins alone, and a site's is that within a sphere whose radius is about 0.4 of its atom's shortest bond.", "The values with spin–orbit coupling rest on a further run, with no atom moved and the spins started along c. All the others leave it out.", "Plain r²SCAN's moments in the antiferromagnetic metals that we tested were about right where the measured ones are large, but 1 to 2 μB too high where those are about 2 μB or less. Plain r²SCAN also gives moments, small or large, to many metals that have no magnetic order.", "Without a U, r²SCAN can turn an insulating sulfide or selenide with moments into a metal, as r²SCAN did GaV₄S₈ in our tests, though most such metals had no gap in HSE06 either."], "caution": "Some of these results are doubtful; see the notes after them.", "structure": {"cell": {"a": 3.52, "c": 24.515}, "sites": [["Bi", "3a", 0, 0, 0], ["Cr", "3b", 0, 0, 0.5], ["S", "6c", 0, 0, 0.1144]], "relaxed_in": "r²SCAN", "starting_structure": "a calculated one from the Alexandria database"}, "values": {"magnetic_order": "antiferromagnetic", "kind_of_order_is_decided_in_this_method": true, "net_moment_μB_per_formula_unit": 0.0, "site_moments_μB": {"Cr": [2.74, -2.74], "S": [0.07, -0.07]}, "with_spin_orbit": {"sizes_of_spin_moments_μB": {"Cr": 2.74}}, "without_it_on_the_same_k_points": {"sizes_of_spin_moments_μB": {"Cr": 2.74}}, "list_of_orders": [{"order": "the ground state's order (spins opposed in none of the Cr–Cr pairs at 3.52 Å, none at 6.10 Å and all at 8.42 Å)", "energy_meV_per_magnetic_atom": -6.3}, {"order": "parallel spins", "energy_meV_per_magnetic_atom": 0}, {"order": "spins opposed in 1/3 of the Cr–Cr pairs at 3.52 Å, 2/3 at 6.10 Å and 1/6 at 8.42 Å", "energy_meV_per_magnetic_atom": 5.8}, {"order": "spins opposed in 2/3 of the Cr–Cr pairs at 3.52 Å, 1/3 at 6.10 Å and 2/3 at 8.42 Å", "energy_meV_per_magnetic_atom": 15.6}]}, "ground_state": {"method": "r²SCAN", "program": "dft", "energy_above_hull_meV_per_atom": 0}, "notes_on_the_results": {"notes": ["By their coarse meshes of k-points, the list's energies can be several meV off.", "Spins are parallel out to 7.04 Å, and opposed in all of the Cr–Cr pairs at 8.42 Å and in all at 9.13 Å. The spins form alternating (001) layers, 8.2 Å apart.", "This is the lowest state found from eight collinear starts. The list's distances and energies, per Cr, are from rougher runs with fewer k-points, on the structure relaxed from parallel spins. With the full k-points, and relaxed only where that promised a gain, this state lies 7.6 meV per Cr below parallel spins. Relaxing this order promised next to no gain, so its structure is the one to which the parallel start relaxed. The list leaves out further states, from +17.3 up."]}}